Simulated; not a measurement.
{"material": "amorphous SiO₂/largely crystalline HfO₂ with an oxide layer of 50% Ca and 50% Pb", "family": "dipole layers between amorphous silica and largely crystalline hafnia", "design": {"dopant": "Ca", "codopant": "Pb", "share": 50}, "added_cations_1e14_per_cm2": {"Ca": 3.63, "Pb": 3.63}, "method": "Learned potentials made this structure. NEP89 quenched the two films, and PET-MAD relaxed them, and then, with every mass set to 25 u, melted the middle of the stack at 5000 K, held it at 3200 K for 4.5 ps, cooled it to 1400 K in 9 ps and then to 100 K, and relaxed it. r²SCAN at 500 eV (PAW, Γ point, dipole correction) then relaxed it for up to 12 steps, towards 0.12 eV/Å. Atoms tagged 0 stayed where the potentials put them, and those tagged 2 moved as one body. The undoped stacks' and crystalline oxides' values were calculated beforehand in the DFT code, with the same PAW files. A threshold shift is the vacuum step of a blank, which is the same stack with a layer of HfO₂, less this stack's.", "check_against_measurements": "This method missed its check: for six elements, differences between mean shifts were 0.32 V off, where 0.25 was allowed and predicting no change gives 0.44. That supports a large change's direction, and not its size. The other quantities are unchecked. No measured shift was compared for Ca. No measured shift was compared for Pb.", "limits": "There is no silicon channel, gate metal or fixed charge, and the layer was put at the interface by hand. The potentials have no explicit long-range electrostatics. PET-MAD's energies favour large dipoles more than r²SCAN's do, so it probably exaggerates differences between layers. The slab's free faces can set its gap. The melt's height is fixed by an assumed volume for each oxide, which the added thickness mostly repeats.", "note": "This is one small glass. Its step scatters from glass to glass by 0.6 to 1.2 V, depending on the layer, so only the mean of many is a prediction. A state's shares are as the DFT code divides it among the atoms, and another division would give other shares.", "zero_of_the_shifts": "The blank only adds HfO₂ to HfO₂, which should shift nothing, yet its vacuum step lies 0.26 ± 0.05 V from that of the stack with no layer, for an unknown cause. So the zero of these shifts is unsure by about that much, and those from the blank were mostly more negative than the measured ones.", "threshold_shift_of_all_cells_V": {"mean": -0.841, "standard_error": 0.073, "cells": 128, "mean_from_the_stack_with_no_layer": -0.576}, "r2SCAN": {"vacuum_step_hafnia_less_silica_eV": -0.676, "slab_gap_eV": 2.486, "highest_filled_state_shares": {"O": 0.69, "Si": 0.01, "Hf": 0.03, "Ca": 0.01, "Pb": 0.26}, "lowest_empty_state_shares": {"O": 0.36, "Si": 0.02, "Hf": 0.04, "Ca": 0.04, "Pb": 0.54}, "threshold_shift_V": -1.014, "largest_force_left_eV_per_angstrom": 0.332, "dopants": {"Ca": {"effective_coordination_number": 4.54, "oxygen_bond_angstrom": 2.311, "share_of_its_oxygens_on_Si": 0.27, "share_of_its_oxygens_on_Hf": 0.67}, "Pb": {"effective_coordination_number": 2.59, "oxygen_bond_angstrom": 2.266, "share_of_its_oxygens_on_Si": 0.5, "share_of_its_oxygens_on_Hf": 0.4}}, "Si_O_Si_bridges": 45, "oxygens_on_one_Si": 6, "O_O_bonds": 0}, "structure_from_the_learned_potentials": {"cell_angstrom": [10.5, 10.5, 29.0], "elements": "O O O O O O O O O Si O O Si Si O Si Si Si O O O O O O O Si O O O O O Si O O O O O O O O O O Si Si Si O Si O O O Si O O O Si Si O O Si Si Si O Si O Si Si O O Si O Si Si O Hf O O O O O O O Hf Hf O O O Hf Hf O Hf O O O Hf Hf O Hf O O O Hf O O O O O O Hf O O O O Hf O O Hf O Hf Hf O O O O Hf O Hf O O O O O Hf O Hf Hf O Hf Hf O Hf O Hf O O O Ca O Pb Ca Ca Pb O O O Ca O Pb Pb O O", "tags": "1001000100101011101011011101100011011110001100100000001011101111101100002221211212211121211222111111121212112122211111221221121112222212212221221111111111111111", "positions_angstrom": [[9.064, 5.811, 12.776], [7.977, 2.748, 6.889], [0.426, 9.484, 7.472], [0.872, 9.82, 14.898], [2.584, 2.646, 5.762], [4.185, 0.449, 6.223], [9.515, 9.741, 5.285], [1.752, 5.589, 9.994], [2.039, 4.202, 7.788], [7.746, 1.691, 8.085], [6.556, 1.52, 11.939], [6.371, 1.012, 7.628], [2.322, 1.467, 9.521], [0.568, 9.525, 5.845], [4.66, 4.954, 13.792], [5.423, 5.49, 9.545], [3.727, 8.442, 12.064], [9.56, 9.828, 8.259], [6.516, 9.055, 10.69], [1.297, 8.131, 5.348], [8.512, 5.929, 10.258], [2.245, 4.171, 12.303], [8.597, 4.931, 5.648], [9.192, 1.374, 11.234], [7.478, 2.267, 9.548], [1.486, 4.225, 10.892], [0.085, 3.268, 6.26], [7.949, 3.699, 11.697], [5.83, 7.055, 9.493], [8.351, 9.051, 7.504], [9.152, 0.88, 8.089], [5.559, 10.349, 6.881], [3.625, 6.822, 12.335], [8.578, 6.866, 15.02], [2.138, 6.81, 7.523], [3.771, 1.149, 10.137], [0.041, 7.812, 13.385], [7.986, 8.401, 12.864], [1.933, 2.973, 9.995], [9.245, 4.48, 8.232], [2.243, 1.184, 7.914], [7.773, 6.522, 7.599], [8.988, 7.252, 13.528], [6.528, 8.318, 12.155], [9.147, 3.828, 6.723], [1.614, 5.299, 5.465], [4.906, 5.742, 12.442], [8.038, 7.598, 5.262], [1.598, 0.23, 5.512], [6.657, 4.666, 8.858], [1.607, 3.85, 6.27], [4.051, 5.562, 8.782], [10.165, 6.702, 6.628], [6.602, 9.758, 5.741], [7.769, 2.159, 11.132], [1.216, 6.734, 6.188], [10.39, 4.228, 11.149], [1.12, 0.596, 10.187], [5.359, 8.607, 9.58], [2.69, 1.112, 6.345], [8.981, 4.911, 11.444], [6.22, 6.717, 12.324], [10.236, 0.195, 10.887], [5.114, 8.941, 12.844], [0.872, 9.238, 13.412], [8.066, 5.465, 8.779], [5.074, 4.869, 11.047], [9.621, 9.56, 9.866], [8.619, 6.443, 6.226], [5.19, 9.317, 8.113], [2.451, 5.576, 8.536], [8.099, 9.102, 5.892], [5.748, 4.033, 21.921], [4.279, 7.534, 23.308], [2.983, 2.287, 23.683], [1.878, 9.278, 20.091], [5.425, 9.283, 23.734], [4.456, 5.801, 19.914], [9.799, 5.808, 19.592], [8.278, 4.035, 21.731], [4.446, 2.276, 19.857], [6.865, 5.783, 22.211], [1.614, 2.286, 22.208], [7.197, 2.3, 19.984], [1.932, 5.776, 19.836], [9.721, 9.317, 19.786], [1.615, 9.285, 22.206], [0.987, 5.746, 17.985], [0.176, 2.283, 23.735], [3.347, 0.565, 19.619], [4.404, 9.315, 19.874], [2.984, 9.288, 23.68], [2.982, 5.789, 23.682], [4.278, 0.533, 23.311], [8.678, 4.113, 19.541], [4.746, 0.57, 18.071], [3.383, 4.02, 19.645], [4.755, 7.554, 18.155], [9.718, 2.292, 19.752], [4.822, 4.048, 18.164], [5.887, 9.353, 18.402], [3.028, 7.535, 21.723], [1.962, 0.56, 18.124], [5.423, 5.783, 23.733], [2.185, 5.704, 16.189], [8.233, 5.786, 23.687], [8.316, 0.037, 15.167], [5.945, 2.251, 18.287], [0.498, 4.036, 21.921], [7.257, 5.784, 20.09], [0.499, 7.536, 21.92], [0.177, 9.285, 23.734], [9.529, 7.535, 23.313], [5.932, 9.15, 16.322], [2.134, 3.818, 18.052], [5.938, 5.824, 18.456], [10.051, 7.669, 17.818], [0.733, 9.302, 18.416], [4.277, 4.032, 23.311], [8.279, 0.535, 21.729], [7.176, 9.343, 20.072], [8.235, 2.287, 23.688], [8.28, 7.534, 21.729], [0.739, 2.291, 18.436], [10.15, 4.027, 17.817], [6.866, 2.285, 22.213], [7.312, 7.559, 18.158], [7.261, 0.494, 18.063], [5.744, 5.809, 16.378], [3.028, 0.535, 21.725], [5.75, 0.535, 21.921], [9.531, 0.534, 23.312], [0.5, 0.535, 21.917], [1.614, 5.786, 22.207], [3.32, 7.552, 19.632], [5.425, 2.284, 23.738], [6.866, 9.284, 22.211], [8.541, 0.545, 19.584], [5.752, 7.534, 21.92], [9.528, 4.034, 23.315], [8.234, 9.287, 23.686], [8.689, 7.5, 19.602], [3.026, 4.035, 21.727], [0.176, 5.785, 23.736], [10.003, 0.507, 17.817], [4.248, 4.143, 15.969], [1.89, 2.285, 20.102], [6.174, 0.578, 15.024], [7.613, 4.844, 15.844], [8.28, 8.612, 16.355], [10.091, 1.092, 15.424], [3.948, 8.68, 10.468], [6.001, 2.562, 16.237], [2.415, 9.02, 12.816], [4.369, 7.526, 16.003], [2.079, 7.726, 18.03], [4.426, 2.151, 11.957], [1.784, 5.751, 13.876], [7.393, 4.222, 18.021], [0.099, 10.165, 12.363]]}, "structure_after_r2SCAN": {"cell_angstrom": [10.5, 10.5, 29.0], "elements": "O O O O O O O O O Si O O Si Si O Si Si Si O O O O O O O Si O O O O O Si O O O O O O O O O O Si Si Si O Si O O O Si O O O Si Si O O Si Si Si O Si O Si Si O O Si O Si Si O Hf O O O O O O O Hf Hf O O O Hf Hf O Hf O O O Hf Hf O Hf O O O Hf O O O O O O Hf O O O O Hf O O Hf O Hf Hf O O O O Hf O Hf O O O O O Hf O Hf Hf O Hf Hf O Hf O Hf O O O Ca O Pb Ca Ca Pb O O O Ca O Pb Pb O O", "tags": "1001000100101011101011011101100011011110001100100000001011101111101100002221211212211121211222111111121212112122211111221221121112222212212221221111111111111111", "positions_angstrom": [[8.993, 5.89, 12.814], [7.977, 2.748, 6.889], [0.426, 9.484, 7.472], [0.969, 9.873, 14.782], [2.584, 2.646, 5.762], [4.185, 0.449, 6.223], [9.515, 9.741, 5.285], [1.759, 5.624, 9.985], [2.039, 4.202, 7.788], [7.746, 1.691, 8.085], [6.606, 1.554, 11.875], [6.371, 1.012, 7.628], [2.338, 1.525, 9.513], [0.568, 9.525, 5.845], [5.147, 4.833, 13.655], [5.437, 5.524, 9.511], [3.905, 8.438, 12.123], [9.56, 9.828, 8.259], [6.609, 9.108, 10.617], [1.297, 8.131, 5.348], [8.58, 5.932, 10.24], [2.493, 4.267, 12.248], [8.597, 4.931, 5.648], [9.256, 1.401, 11.18], [7.512, 2.316, 9.527], [1.58, 4.289, 10.937], [0.085, 3.268, 6.26], [8.056, 3.716, 11.681], [5.874, 7.076, 9.428], [8.351, 9.051, 7.504], [9.152, 0.88, 8.089], [5.559, 10.349, 6.881], [3.806, 6.837, 12.478], [9.078, 7.267, 14.932], [2.138, 6.81, 7.523], [3.804, 1.296, 10.12], [0.297, 7.847, 13.056], [8.167, 8.521, 12.733], [1.842, 3.0, 10.012], [9.245, 4.48, 8.232], [2.243, 1.184, 7.914], [7.773, 6.522, 7.599], [9.224, 7.413, 13.369], [6.684, 8.392, 12.085], [9.147, 3.828, 6.723], [1.614, 5.299, 5.465], [5.102, 5.768, 12.41], [8.038, 7.598, 5.262], [1.598, 0.23, 5.512], [6.657, 4.666, 8.858], [1.607, 3.85, 6.27], [4.051, 5.562, 8.782], [10.165, 6.702, 6.628], [6.602, 9.758, 5.741], [7.836, 2.187, 11.101], [1.216, 6.734, 6.188], [10.516, 4.371, 11.366], [1.168, 0.583, 10.109], [5.423, 8.622, 9.568], [2.69, 1.112, 6.345], [9.044, 4.965, 11.47], [6.374, 6.797, 12.208], [10.3, 0.223, 10.84], [5.306, 8.977, 12.875], [1.066, 9.295, 13.291], [8.066, 5.465, 8.779], [5.144, 4.929, 11.005], [9.647, 9.565, 9.865], [8.619, 6.443, 6.226], [5.19, 9.317, 8.113], [2.451, 5.576, 8.536], [8.099, 9.102, 5.892], [6.796, 4.817, 21.494], [5.326, 8.318, 22.881], [4.03, 3.071, 23.256], [2.881, 10.049, 19.634], [6.472, 10.067, 23.307], [5.447, 6.583, 19.486], [10.772, 6.577, 19.217], [9.325, 4.819, 21.304], [5.459, 3.009, 19.47], [7.912, 6.567, 21.785], [2.661, 3.07, 21.781], [8.233, 3.112, 19.561], [2.92, 6.554, 19.41], [10.736, 10.099, 19.32], [2.663, 10.069, 21.779], [1.808, 6.599, 17.672], [1.224, 3.067, 23.308], [4.349, 1.323, 19.185], [5.416, 10.096, 19.477], [4.031, 10.072, 23.254], [4.029, 6.573, 23.255], [5.326, 1.317, 22.884], [9.646, 4.865, 19.084], [5.724, 1.327, 17.633], [4.387, 4.773, 19.239], [5.75, 8.342, 17.777], [10.735, 3.043, 19.33], [5.859, 4.791, 17.853], [6.884, 10.113, 18.003], [4.076, 8.319, 21.297], [2.958, 1.31, 17.661], [6.47, 6.567, 23.307], [2.784, 6.408, 15.757], [9.28, 6.57, 23.26], [8.939, 0.845, 14.762], [6.932, 3.001, 17.91], [1.546, 4.82, 21.495], [8.252, 6.556, 19.646], [1.547, 8.32, 21.494], [1.224, 10.069, 23.307], [10.576, 8.319, 22.887], [6.839, 9.847, 15.95], [3.228, 4.483, 17.578], [6.906, 6.602, 18.002], [11.053, 8.367, 17.462], [1.739, 10.07, 17.96], [5.324, 4.817, 22.885], [9.326, 1.319, 21.302], [8.212, 10.095, 19.655], [9.282, 3.071, 23.262], [9.327, 8.318, 21.302], [1.756, 3.054, 18.016], [11.187, 4.791, 17.48], [7.913, 3.069, 21.787], [8.291, 8.347, 17.733], [8.25, 1.264, 17.673], [6.336, 6.508, 15.973], [4.075, 1.319, 21.298], [6.798, 1.319, 21.495], [10.578, 1.318, 22.885], [1.547, 1.319, 21.491], [2.661, 6.571, 21.781], [4.317, 8.325, 19.208], [6.472, 3.068, 23.311], [7.914, 10.069, 21.784], [9.561, 1.319, 19.158], [6.8, 8.318, 21.494], [10.576, 4.818, 22.888], [9.281, 10.071, 23.26], [9.653, 8.281, 19.186], [4.073, 4.819, 21.3], [1.223, 6.569, 23.309], [10.984, 1.297, 17.347], [4.746, 4.839, 15.867], [2.907, 3.05, 19.673], [6.786, 1.294, 14.745], [7.953, 5.183, 15.241], [9.18, 9.298, 15.863], [10.829, 1.63, 14.971], [4.068, 8.667, 10.523], [6.88, 3.297, 15.887], [2.627, 9.127, 12.808], [5.147, 8.344, 15.661], [3.105, 8.514, 17.542], [4.453, 2.246, 11.994], [1.69, 5.698, 13.974], [8.384, 5.006, 17.533], [0.257, 10.253, 12.305]]}, "run_times": ["melt and quench of 2 cells with the learned potential PET-MAD, 64 runs (160 atoms): 2,418 to 5,605 s each on 4 vCPUs (AMD EPYC, Intel Xeon).", "r²SCAN relaxation, 128 runs (160 atoms): 101 to 1,026 s each on 16 vCPUs (AMD EPYC, Intel Xeon).", "HSE06 single point, 4 runs (160 atoms): 413 to 654 s each on 16 vCPUs (AMD EPYC)."]}